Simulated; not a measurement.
{"formula": "C5H5CuIN3O", "space_group": "C2/c", "property": "orbital make-up of the electronic states", "method": {"name": "r²SCAN+rVV10, with Löwdin's projections of the states", "program": "our DFT code", "known_error": "In our tests on 61 crystals, our DFT code and VASP agreed within 0.05 eV on a centre and 1 point on a share nine times in ten, but another choice of orbitals often changes a share by 10 to 60% of itself, and typically moves a centre by 0.1 eV, or by 0.3 for an early metal's d and 0.7 for a metal's p."}, "notes": ["Our DFT code projects the states on free atoms' orbitals, made orthogonal by Löwdin's method, and our own script averages over energy, so counts and shares are approximate.", "A shell's centre is the mean energy of the middle 80% of its filled states, over all its element's atoms, and its marks are the means around their 10% and 90% points. Its count includes its share of the bonds, so a formally empty shell has one too.", "Energies are from the valence-band top, and states are counted down to −12 eV. A shell may have gaps between its marks, so its centre is a mean and needn't be a level. Weight in a distant band can pull a mark far out, and the centre too.", "The shares of the highest filled and the lowest empty state are means over any states that are degenerate with them. Those within 0.3 eV can differ, since a flatter band nearby can outweigh that state.", "The rest of the states lies in shells that aren't named, such as most elements' outer s, or in no orbital, as between the atoms. Most metals' empty p shells aren't projected on, so their neighbours' counts and shares take in part of that weight.", "These states are calculated without spin–orbit coupling, which would split I 5p.", "The remaining notes are on the crystal's structure and ground state.", "r²SCAN binds monovalent Cu in halides too weakly against divalent Cu and the metal, by 0.3 to 0.5 eV for each Cu atom in our tests against measurement. So it makes the real CuCl, CuBr and CuI unstable, and halides with less Cu too stable.", "r²SCAN+rVV10 puts Cu's and Ag's filled d levels too high, so such a compound's gap is typically 0.6 to 1.1 eV too narrow, and can close."], "caution": "Some of these results are doubtful; see the notes after them.", "values": {"filled_shells": {"Cu 3d": {"electrons_per_atom": 9.8, "centre_eV": -1.7, "lower_mark_eV": -3.6, "upper_mark_eV": -0.6}, "C 2p": {"electrons_per_atom": 2.3, "centre_eV": -7.14, "lower_mark_eV": -10.4, "upper_mark_eV": -3.4}, "O 2p": {"electrons_per_atom": 4.7, "centre_eV": -4.7, "lower_mark_eV": -8.3, "upper_mark_eV": -2.6}, "N 2p": {"electrons_per_atom": 3.5, "centre_eV": -6.47, "lower_mark_eV": -10.6, "upper_mark_eV": -2.9}, "H 1s": {"electrons_per_atom": 0.6, "centre_eV": -8.3, "lower_mark_eV": -10.9, "upper_mark_eV": -5.5}, "I 5p": {"electrons_per_atom": 5.5, "centre_eV": -3.14, "lower_mark_eV": -4.9, "upper_mark_eV": -0.7}}, "shares_within_0.3_eV_of_the_valence_band_top_percent": {"I 5p": 49, "Cu 3d": 46, "N 2p": 1, "C 2p": 1, "the rest": 2}, "shares_within_0.3_eV_of_the_conduction_band_bottom_percent": {"N 2p": 49, "C 2p": 39, "O 2p": 4, "Cu 3d": 3, "I 5p": 1, "the rest": 4}, "shares_of_the_highest_filled_state_percent": {"I 5p": 55, "Cu 3d": 42, "C 2p": 1, "N 2p": 1, "the rest": 1}, "shares_of_the_lowest_empty_state_percent": {"N 2p": 48, "C 2p": 38, "O 2p": 6, "Cu 3d": 3, "the rest": 5}}, "structure": {"cell": {"a": 29.19, "b": 3.965, "c": 14.277, "beta": 110.74}, "sites": [["Cu", "8f", 0.2314, 0.1709, 0.2889], ["C", "8f", 0.0467, 0.259, 0.6211], ["C", "8f", 0.0819, 0.0797, 0.7099], ["C", "8f", 0.101, 0.1863, 0.3598], ["C", "8f", 0.1293, 0.0313, 0.712], ["C", "8f", 0.1483, 0.2429, 0.3616], ["O", "8f", 0.0627, 0.4007, 0.5615], ["N", "8f", -0.0003, 0.2539, 0.6118], ["N", "8f", 0.0673, 0.0287, 0.2836], ["N", "8f", 0.1626, 0.134, 0.2873], ["H", "8f", 0.0117, 0.1336, 0.8376], ["H", "8f", 0.0249, 0.3705, 0.9495], ["H", "8f", 0.0903, 0.2693, 0.4217], ["H", "8f", 0.1403, 0.1238, 0.6518], ["H", "8f", 0.1751, 0.3772, 0.4227], ["I", "8f", 0.2204, 0.1664, 0.0998]], "relaxed_in": "r²SCAN+rVV10", "starting_structure": "a measured one from the Crystallography Open Database"}, "ground_state": {"method": "r²SCAN+rVV10", "program": "our DFT code", "energy_above_hull_meV_per_atom": 188, "magnetic_order": "none"}, "notes_on_the_results": {"notes": ["What a shell has below the lowest energy that is counted, as in the 2s bands of N, O and F, is left out, so its count can be short. That limit may run through a band here, so the marks and centres of C 2p, N 2p and H 1s may depend on it."]}, "run_times": {"this_property": ["Our DFT code, r²SCAN+rVV10 single point with density of states (64 atoms, 192 k-points, 980-point k-mesh for the density of states): 10 min on 16 vCPUs (AMD EPYC)."]}}